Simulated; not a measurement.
{"defect": "interstitial H", "place": "2.7 Å into the GaN from interface 1, the Ga face, (0001), of GaN under Al₀.₅Ga₀.₅N", "stack": "Al₀.₅Ga₀.₅N on GaN(0001)", "series": ["interstitial H in a stack of Al₀.₅Ga₀.₅N on GaN(0001), by its depth at interface 1, the Ga face, (0001), of GaN under Al₀.₅Ga₀.₅N"], "model": "The clean cell has 320 atoms and is 12.7 × 11.0 Å in the plane. It repeats 13 Å of GaN and 13 Å of Al₀.₅Ga₀.₅N, with no vacuum. The cell is a coherent (0001) superlattice of 13 Å of GaN and 13 Å of Al₀.₅Ga₀.₅N, with GaN's r²SCAN lattice constant in the plane (a = 3.184 Å). The Al₀.₅Ga₀.₅N is stretched by 1.3%. An alloy is ordered, so that each site's four neighbours have their sublattice's mean composition, and its band edges differ somewhat from a random one's. The stack has no carriers to screen its interfaces' polarisation charges, so each layer has a field, and there is no electron gas. It was built from the ideal lattices, and r²SCAN relaxed its atoms and its period.", "method": "Plane-wave PAW DFT in our DFT code, with waves that fade out about a cutoff of 510 eV and end at 561, the one k-point (¼, ¼, ¼) and 0.01 eV of Gaussian smearing. The meta-GGA r²SCAN and the screened hybrid HSE06 each relaxed all the atoms, at a fixed lattice. The learned potential PET-MAD, which knows no charge, relaxed 70 starts near this site and proposed 32 forms. Rough neutral single points, and then the relaxed states' orbitals, suggested which charges could be stable with the Fermi level between about -0.2 and 3.5 eV on HSE06's scale below. No charge past ±4 was tried, nor past ±2 in a cell that differs from the clean one only by an O atom or an added H. r²SCAN relaxed the likeliest forms, and some that were built by rule, with the charge +1, 0 or −1. In each charge that it held, it also relaxed any new form among the lowest two that another learned potential found from those forms and 32 or more distortions. That search had two rounds, whose starts and forms are counted together, repeats included. The second had more and other distortions, and handed up to twice as many forms to r²SCAN. HSE06 relaxed the lowest of them and further starts, with the charge +1, 0 or −1. Each charge's lowest state was then solved again, in every functional, with a free spin and a search for lower electronic states. A charge counts only if it stays at the defect. Its periodic images are removed by this study's own solution of Komsa and Pasquarello's model, with a Gaussian charge and a fitted dipole between layers of calculated permittivity, lined up at the far atoms. As a check, HSE06 relaxed each state again in a cell of twice the area, without that search. A layer's band edges are calculated apart, in the same functional on a k-mesh, and lined up by the potential at its inner atoms. They are the bulk material's, and lack a thin layer's confinement, though a monolayer's are those of the lone sheet. A crystal's have r²SCAN's shift from spin–orbit coupling, which nothing else has, and a glass's lie in the tails of its bands. No energy has vibrations or temperature.", "known_errors": "Against 10 measured levels of dangling bonds at Si and SiC under SiO₂, HSE06 was 0.58 eV off on average (28% of the gap). That failed our check, as it did no better between like cases than predicting no change. On Si its +1/0 levels were on average 0.31 eV too low (28%), and its 0/−1 levels 0.13 eV too high (12%). On SiC those of a C adatom over a second-layer C, which may not be the measured centre, were 2.01 eV too high (62%). Against 46 measured levels of main-group defects in bulk crystals, placed in the middle of such stacks' channels, HSE06 gave a value for 43, and was 0.13 eV off on average (7% of the gap). That missed our marks, but beat predicting no change between like cases. Against 24 measured levels of transition metals placed likewise, HSE06 was 0.18 eV off on average (13% of the gap). That passed our check. Against 7 measured valence offsets of heterojunctions, HSE06 was 0.12 eV off on average (23% of their size). That missed our marks, but beat predicting no change between like cases. HSE06's isotropic hyperfine couplings were a median of 22% from 9 measured ones. That missed our marks, but beat predicting no change between like cases. A 4×4 k-mesh moved r²SCAN's formation energies of seven defects by up to 0.03 eV (about 1%) in a stack on Si that is 12 Å wide, and a Si vacancy's by 0.18 eV (about 5%) in one of 11 Å. The search for forms had one round unless the method says two, and it can miss a lower one, above all in a glass. After one round, a harder search put some charge over 0.1 eV lower in r²SCAN in 18 of 70 random defects, by 0.55 eV on average (19% of those formation energies) and up to 1.3. After two, a third round did so in 8 of 50 others, by 0.47 eV on average (23% of those formation energies) and up to 1.0. A state with fewer than two unpaired electrons had our DFT code's light search for lower electronic states, and its standard one lowered none of 180 such states. In 139 defects, VASP's r²SCAN levels on the same structures differed by 0.02 eV on average (0.8% of the first layer's HSE06 gap).", "notes": ["In charge +1 it lies 5.0 Å into the GaN from interface 1, the Ga face, (0001), of GaN under Al₀.₅Ga₀.₅N.", "At a level outside the gap of GaN, one of the two charges would in time give its carrier to those bands. It stays at the defect here, since this thin cell's gap is wider or its own atoms hold it."], "conventions": "Edges, levels and orbitals count from each functional's own valence edge of GaN, where that layer comes nearest to the defect. A formation energy has the Fermi level there, and exchanges atoms with H₂ molecules. Atoms keep their numbers in the clean stack. The near atoms' places count from the defect's centre, with z across the layers. Each is at its periodic image nearest that, so a bond may cross the cell's edge. An IAO charge is an atom's charge in our DFT code's intrinsic atomic orbitals. A distortion includes any shift of whole layers against each other, which so small a cell can exaggerate.", "band_edges_eV": {"HSE06": {"GaN": {"valence": 0.0, "conduction": 3.21}, "Al₀.₅Ga₀.₅N": {"valence": -0.41, "conduction": 3.74}}, "HISS": {"GaN": {"valence": 0.0, "conduction": 4.06}, "Al₀.₅Ga₀.₅N": {"valence": -0.45, "conduction": 4.61}}, "TASK": {"GaN": {"valence": 0.0, "conduction": 3.11}, "Al₀.₅Ga₀.₅N": {"valence": -0.43, "conduction": 3.74}}, "r²SCAN": {"GaN": {"valence": 0.0, "conduction": 2.36}, "Al₀.₅Ga₀.₅N": {"valence": -0.4, "conduction": 2.96}}, "G₀W₀ from HSE06, in the bulk crystal, on HSE06's scale, with no like correction to the defect's levels": {"known_error": "G₀W₀'s edges aren't shown to be better than the hybrids'. It has no vertex terms or vibrations, its gap of Si is 1.41 eV, or 26% over the 1.12 measured at room temperature, and a start from r²SCAN made seven crystals' gaps 6 to 15% narrower.", "GaN": {"valence": -0.8, "conduction": 3.11}, "Al₀.₅Ga₀.₅N": {"valence": -1.27, "conduction": 3.72}}}, "lowest held charges as the Fermi level rises through the gap of GaN": {"HSE06": ["+1", "−1"], "HISS": ["+1", "−1"], "TASK": ["+1", "−1"], "r²SCAN": ["+1", "−1"]}, "charge_transition_levels": [{"charges": "+1/0", "eV": {"HSE06": 3.78, "HISS": 4.34, "TASK": 3.45, "r²SCAN": 3.07}, "against GaN": {"over the conduction edge": ["HSE06", "HISS", "TASK", "r²SCAN"]}, "in_HSE06": {"both_charges_can_be_the_lowest": false, "mass_weighted_distortion_angstrom_root_u": 7.4, "note": "The two charges differ in their bonds, so the distortion and any relaxation energy include that rebonding, which may have a barrier.", "from the edges of GaN, eV": {"over_valence": 3.78, "under_conduction": -0.57}, "from the edges of Al₀.₅Ga₀.₅N, eV": {"over_valence": 4.18, "under_conduction": -0.04}, "at the fixed atoms of charge 0": {"vertical_level_eV": 0.02, "relaxation_energy_eV": 3.75}, "eV in a cell of twice the area": 3.75}}, {"charges": "+1/−1", "eV": {"HSE06": 2.9, "HISS": 3.39, "TASK": 2.47, "r²SCAN": 2.28}, "against GaN": {"in the gap": ["HSE06", "HISS", "TASK", "r²SCAN"]}, "in_HSE06": {"both_charges_can_be_the_lowest": true, "mass_weighted_distortion_angstrom_root_u": 7.6, "note": "The two charges differ in their bonds, so the distortion and any relaxation energy include that rebonding, which may have a barrier.", "from the edges of GaN, eV": {"over_valence": 2.9, "under_conduction": 0.31}, "from the edges of Al₀.₅Ga₀.₅N, eV": {"over_valence": 3.3, "under_conduction": 0.84}, "eV in a cell of twice the area": 2.89}}, {"charges": "0/−1", "eV": {"HSE06": 2.02, "HISS": 2.43, "TASK": 1.48, "r²SCAN": 1.49}, "against GaN": {"in the gap": ["HSE06", "HISS", "TASK", "r²SCAN"]}, "in_HSE06": {"both_charges_can_be_the_lowest": false, "mass_weighted_distortion_angstrom_root_u": 2.2, "from the edges of GaN, eV": {"over_valence": 2.02, "under_conduction": 1.19}, "from the edges of Al₀.₅Ga₀.₅N, eV": {"over_valence": 2.43, "under_conduction": 1.72}, "at the fixed atoms of charge 0": {"vertical_level_eV": 3.08, "relaxation_energy_eV": 1.06}, "at the fixed atoms of charge −1": {"vertical_level_eV": 1.14, "relaxation_energy_eV": 0.88}, "eV in a cell of twice the area": 2.02}}], "U = E(q+1) + E(q−1) − 2E(q), in eV, by q": {"0": {"HSE06": -1.76, "HISS": -1.91, "TASK": -1.97, "r²SCAN": -1.58}}, "charge_states": [{"charge": "+1", "formation_energy_eV": {"HSE06": -0.76, "HISS": -1.21, "r²SCAN": -0.14}, "in_HSE06": {"net_spin_moment_mu_B": 0, "atoms": [{"atom": "H321", "bonds_angstrom": {"N99": 1.005}, "iao_charge": 0.24}, {"atom": "Ga83", "bonds_angstrom": {"N79": 1.88, "N71": 1.88, "N75": 1.881}, "bond_angles_degrees": [119.9, 119.9, 120.0], "iao_charge": 0.86, "iao_charge_in_the_clean_stack": 0.85}, {"atom": "N99", "bonds_angstrom": {"H321": 1.005, "Ga127": 1.954, "Ga123": 1.954, "Ga119": 1.954}, "bond_angles_degrees": [103.0, 103.2, 103.6, 114.9, 114.9, 114.9], "iao_charge": -0.79, "iao_charge_in_the_clean_stack": -0.85}], "new_bonds_angstrom": {"N99–H321": 1.0}, "broken_bonds_angstrom": {"Ga83–N99": 2.96}, "largest_move_of_a_host_atom_angstrom": {"within 5 Å": 0.75, "beyond": 0.04}, "included_correction_for_periodic_images_eV": 0.08, "near_atoms_angstrom": {"Ga113": [0.0, 1.84, -0.89], "Ga127": [-1.65, -0.89, -0.83], "Ga119": [1.65, -0.89, -0.83], "N129": [0.0, 1.84, 1.06], "N135": [1.6, -0.91, 1.1], "N143": [-1.6, -0.92, 1.11], "N99": [0.0, -1.84, -1.28], "N101": [-1.59, 0.91, -1.53], "N109": [1.59, 0.91, -1.54], "Ga147": [0.0, -1.84, 1.72], "Ga149": [-1.59, 0.93, 1.72], "Ga157": [1.59, 0.93, 1.73], "H321": [-0.01, -1.85, -2.28], "Ga122": [3.19, 1.84, -0.89], "Ga121": [-3.19, 1.84, -0.89], "N138": [3.18, 1.84, 1.06], "Ga123": [0.0, -3.74, -0.83], "N71": [1.63, -0.9, -4.19], "N79": [-1.63, -0.9, -4.19], "Ga83": [0.0, -1.84, -4.24], "N75": [0.0, -3.72, -4.19]}}, "change of HSE06's formation energy in a cell of twice the area, eV": 0.02, "higher_forms_without_the_electronic_search": {"r²SCAN": [{"eV_higher": 0.22, "net_spin_moment_mu_B": 0, "new_bonds_angstrom": {"N99–H321": 1.03}}, {"eV_higher": 0.28, "net_spin_moment_mu_B": 0, "new_bonds_angstrom": {"N129–H321": 1.03}}, {"eV_higher": 0.32, "net_spin_moment_mu_B": 0, "new_bonds_angstrom": {"N79–H321": 1.03}}]}}, {"charge": "0", "formation_energy_eV": {"HSE06": 3.02, "HISS": 3.13, "r²SCAN": 2.93}, "in_HSE06": {"net_spin_moment_mu_B": 1, "atoms": [{"atom": "H321", "bonds_angstrom": {}, "iao_charge": 0.05}], "largest_move_of_a_host_atom_angstrom": {"within 5 Å": 0.03, "beyond": 0.01}, "hirshfeld_spins": {"H321": 0.36, "N129": 0.06, "N135": 0.06, "N143": 0.06}, "hyperfine_couplings_MHz": [{"atom": "H321", "isotope": "H-1", "isotropic": 1200.5, "principal_values": [1199.8, 1200.0, 1201.8]}, {"atom": "Ga127", "isotope": "Ga-69", "isotropic": -78.2, "principal_values": [-82.0, -81.8, -70.8]}, {"atom": "Ga119", "isotope": "Ga-69", "isotropic": -76.1, "principal_values": [-79.8, -79.6, -69.0]}, {"atom": "N129", "isotope": "N-14", "isotropic": 16.8, "principal_values": [13.5, 13.5, 23.5]}], "localised_orbitals": [{"eV": 0.21, "spin": "up", "filling": 1.0, "share_on_the_near_atoms": 0.75, "largest_shares": {"H321": 0.33, "N129": 0.08, "N135": 0.08, "N143": 0.07}}, {"eV": 2.94, "spin": "down", "filling": 0.0, "share_on_the_near_atoms": 0.8, "largest_shares": {"H321": 0.44}}], "included_correction_for_periodic_images_eV": 0.0, "near_atoms_angstrom": {"H321": [0.0, 0.0, 0.0], "Ga127": [-1.59, -0.92, -0.91], "Ga113": [0.0, 1.83, -0.91], "Ga119": [1.59, -0.92, -0.91], "N129": [0.0, 1.86, 1.07], "N135": [1.61, -0.93, 1.07], "N143": [-1.61, -0.93, 1.08], "N101": [-1.61, 0.93, -1.56], "N99": [0.0, -1.86, -1.56], "N109": [1.61, 0.93, -1.56], "Ga149": [-1.59, 0.92, 1.69], "Ga147": [0.0, -1.84, 1.69], "Ga157": [1.6, 0.92, 1.7], "Ga122": [3.19, 1.84, -0.91], "Ga121": [-3.19, 1.84, -0.91], "Ga123": [0.0, -3.69, -0.91], "N138": [3.18, 1.84, 1.06]}}, "change of HSE06's formation energy in a cell of twice the area, eV": 0.0}, {"charge": "−1", "formation_energy_eV": {"HSE06": 5.04, "HISS": 5.56, "r²SCAN": 4.42}, "in_HSE06": {"net_spin_moment_mu_B": 0, "atoms": [{"atom": "H321", "bonds_angstrom": {"Ga127": 1.833, "Ga113": 1.838, "Ga119": 1.84}, "bond_angles_degrees": [107.9, 108.1, 108.1], "iao_charge": -0.25}], "new_bonds_angstrom": {"Ga113–H321": 1.84, "Ga119–H321": 1.84, "Ga127–H321": 1.83}, "largest_move_of_a_host_atom_angstrom": {"within 5 Å": 0.13, "beyond": 0.03}, "localised_orbitals": [{"eV": 1.44, "spin": "both", "filling": 1.0, "share_on_the_near_atoms": 0.81, "largest_shares": {"H321": 0.36, "N99": 0.07, "N101": 0.07, "N109": 0.07}}], "included_correction_for_periodic_images_eV": 0.1, "near_atoms_angstrom": {"H321": [0.0, 0.0, -0.21], "Ga113": [0.0, 1.71, -0.87], "Ga127": [-1.48, -0.86, -0.86], "Ga119": [1.49, -0.86, -0.87], "N129": [0.0, 1.89, 1.12], "N135": [1.64, -0.94, 1.12], "N143": [-1.64, -0.95, 1.12], "Ga149": [-1.58, 0.91, 1.69], "Ga147": [0.0, -1.83, 1.69], "Ga157": [1.58, 0.91, 1.7], "N109": [1.66, 0.96, -1.6], "N101": [-1.66, 0.96, -1.6], "N99": [0.0, -1.93, -1.6], "Ga122": [3.2, 1.84, -0.91], "Ga121": [-3.2, 1.85, -0.91], "Ga123": [0.0, -3.71, -0.91], "N138": [3.18, 1.83, 1.06]}}, "change of HSE06's formation energy in a cell of twice the area, eV": 0.0, "higher_forms_without_the_electronic_search": {"r²SCAN": [{"eV_higher": 0.05, "net_spin_moment_mu_B": 0, "new_bonds_angstrom": {"Ga83–H321": 1.83, "Ga85–H321": 1.83, "Ga93–H321": 1.83}}]}}], "agreement_of_the_functionals": {"formation_energies_of_one_sign": "3 of 3"}, "run_times": ["r²SCAN relaxation in our DFT code, 18 runs (320 to 321 atoms): 85 to 550 s each on 16 vCPUs (AMD EPYC, AMD EPYC 9755, Intel Xeon, Intel Xeon 6975P-C).", "search of the defect's forms with the learned potential PET-MAD, 2 runs (321 atoms): 363 to 376 s each on 16 vCPUs (Intel Xeon).", "r²SCAN single point with a search for lower states in our DFT code, 4 runs (320 to 321 atoms): 108 to 415 s each on 32 vCPUs (AMD EPYC, Intel Xeon).", "r²SCAN rough single points on the proposed forms in our DFT code, 5 runs (321 atoms): 183 to 914 s each on 16 vCPUs (AMD EPYC, Intel Xeon).", "r²SCAN relaxation in our DFT code, 6 runs (321 atoms): 189 to 896 s each on 32 vCPUs (AMD EPYC, AMD EPYC 9755, Intel Xeon).", "relaxations with a learned potential, and not DFT, 6 runs (321 atoms): 8 to 17 s each on one shared H100.", "HSE06 relaxation in our DFT code, 4 runs (320 to 321 atoms): 271 to 1,172 s each on 32 vCPUs (AMD EPYC, Intel Xeon).", "HSE06 single point with a search for lower states in our DFT code (320 atoms): 49 s on one H200.", "HSE06 single point with a search for lower states in our DFT code, 6 runs (321 atoms): 49 to 62 s each on one H100.", "HISS single point with a search for lower states in our DFT code, 3 runs (321 atoms): 63 to 67 s each on one H100.", "HISS single point with a search for lower states in our DFT code (320 atoms): 75 s on one H200.", "TASK single point with a search for lower states in our DFT code, 3 runs (321 atoms): 19 to 25 s each on one H100.", "TASK single point with a search for lower states in our DFT code (320 atoms): 121 s on 32 vCPUs (AMD EPYC).", "HSE06 relaxation in our DFT code (640 atoms): 41 s on one H200.", "HSE06 relaxation in our DFT code, 3 runs (641 atoms): 46 to 80 s each on one H100."]}